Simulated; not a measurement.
{"formula": "CuMnFeO4", "space_group": "P4_122", "property": "electric field gradients and quadrupole couplings", "method": {"name": "r²SCAN+U (U = 3 eV on Cu, 1.7 eV on Mn and 2.5 eV on Fe)", "program": "dft", "known_error": "In our tests on 74 crystals, none a known magnet or with a U, 83 quadrupole couplings lay typically 10% from the measured ones, but small ones can be far off, and in four salts with nearly degenerate d orbitals Fe's Mössbauer splittings were mostly 1.6 to 3 times too large."}, "notes": ["The gradients are for atoms at rest. Vzz is the tensor's principal value of largest size. A coupling is the size of eQVzz/h, for the isotope's tabulated quadrupole moment Q (Stone, IAEA, INDC(NDS)-0833, 2021). A site's number counts its element's sites in the structure's order.", "The gradients are those of the magnetic state, whose order, uneven filling of the orbitals or slight distortion can give a site a gradient or an asymmetry that the structure's symmetry forbids. Where it makes a site's atoms differ, the largest is given. An NQR line leaves out the hyperfine field of that order, which would split it.", "The remaining notes are on the crystal's structure and ground state.", "In our tests on oxides, the gap in r²SCAN with a U missed measured ones by 0.5 eV on average, and was about as often too wide as too narrow.", "r²SCAN+U can choose the wrong magnetic order, or give one to a crystal that really has none."], "caution": "Some of these results are doubtful; see the notes after them.", "structure": {"cell": {"a": 5.927, "c": 8.349}, "sites": [["Cu", "4c", 0.2535, 0.2535, 0.375], ["Mn", "4a", 0, 0.244, 0], ["Fe", "4b", 0.5, 0.2444, 0], ["O", "8d", 0.0198, 0.238, 0.7692], ["O", "8d", 0.2377, 0.4627, 0.9921]], "relaxed_in": "r²SCAN+U (U = 3 eV on Cu, 1.7 eV on Mn and 2.5 eV on Fe)", "starting_structure": "a calculated one from the Open Quantum Materials Database"}, "values": {"sites": {"Cu": {"Vzz_1e21_V_per_m2": -1.62, "asymmetry": 0.86, "Vzz_axis": "at 34° to its shortest bond (to O)", "isotope": "63Cu", "quadrupole_coupling_size_MHz": 8.62, "highest_NQR_line_MHz": 4.81}, "Mn": {"Vzz_1e21_V_per_m2": -1.26, "asymmetry": 0.61, "isotope": "55Mn", "quadrupole_coupling_size_MHz": 10.1, "highest_NQR_line_MHz": 2.84}, "Fe": {"Vzz_1e21_V_per_m2": -4.58, "asymmetry": 0.33}, "O1": {"Vzz_1e21_V_per_m2": -4.27, "asymmetry": 0.17, "isotope": "17O", "quadrupole_coupling_size_MHz": 2.64, "highest_NQR_line_MHz": 0.789}, "O2": {"Vzz_1e21_V_per_m2": 4.22, "asymmetry": 0.15, "isotope": "17O", "quadrupole_coupling_size_MHz": 2.62, "highest_NQR_line_MHz": 0.781}}}, "ground_state": {"method": "r²SCAN+U", "program": "dft", "energy_above_hull_meV_per_atom": 37, "magnetic_order": "ferrimagnetic"}, "notes_on_the_results": {"notes": ["By Löwdin's projections, Cu's d orbitals hold 9.73 electrons, and dxy + dx²−y² − (dxz + dyz)/2 − dz² is −0.02, with z along the axis of Vzz. These counts move charge from anions to cations, so they compare only between sites with like neighbours, and to about 0.03 electron. A positive imbalance makes Vzz more positive, but uneven p orbitals, which aren't counted, often outweigh it.", "Where the asymmetry is near 1, Vzz's sign and axis say little."]}, "run_times": {"this_property": ["r²SCAN+U single point with electric field gradients (28 atoms, 150 k-points, spin-polarised): 55 s on 16 vCPUs (AMD EPYC).", "r²SCAN+U single point (28 atoms, 150 k-points, spin-polarised): 64 s on 16 vCPUs (AMD EPYC).", "Together these used 32 vCPU-minutes."]}}